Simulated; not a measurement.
{"formula": "Ca12AgZn6", "space_group": "Im-3", "property": "relaxed structure and formation energy", "method": {"name": "r²SCAN", "program": "dft", "known_error": "On alloys and other crystals with few anions or none in our tests, it missed measured formation enthalpies by 0.05 eV per atom and volumes by 1.5% on average. Its competing phases and elements may have used any of our builds. Put on one zero, their energies agreed within 0.13 meV per atom in nine of ten, but about one magnetic run in fifty ended in another state."}, "notes": ["A learned potential took the relaxation's first steps, and DFT finished it. No distortion of lower symmetry was looked for, except any that an order of spins or orbitals brings, so the crystal may be unstable against one.", "The hull is built from a list of measured and predicted phases of these elements, in the same method. Most of those were relaxed by a learned potential and then loosely by DFT, which in a few left the potential's cell as it was.", "In our tests the cohesive energies of 22 transition metals missed by 0.4 eV per atom on average, and a compound carries its elements' errors in proportion.", "The states at the Fermi level are averaged over about 0.1 eV.", "The formation energy is relative to fcc Ca, fcc Ag and hcp Zn.", "Our list of phases has no other structure of this formula, so none was compared."], "caution": "Some of these results are doubtful; see the notes after them.", "values": {"formation_energy_eV_per_atom": -0.148, "energy_above_hull_meV_per_atom": 51, "cohesive_energy_eV_per_atom": 2.08, "band_gap_eV": 0.0, "states_at_fermi_level_per_eV_per_atom": 0.76, "unenhanced_sommerfeld_coefficient_mJ_per_K2_per_mol_of_atoms": 1.8, "density_g_per_cm3": 2.83, "volume_Å3_per_atom": 30.3, "magnetic_order": "ferrimagnetic", "kind_of_order_is_decided_in_this_method": true, "net_moment_μB_per_formula_unit": 0.01, "dimensions_of_bonding": 3, "is_polar": false, "nearest_neighbours_Å": {"Zn–Zn": 2.51, "Ca–Zn": 2.98, "Ca–Ag": 3.63}, "neighbours": {"Ca": "4 Zn (1 at 2.98, 2 at 3.16 and 1 at 3.78 Å), 1 Ag at 3.63 Å and 9 Ca (4 at 3.81, 1 at 3.86 and 4 at 3.96 Å)", "Ag": "12 Ca at 3.63 Å [icosahedron]", "Zn": "1 Zn at 2.51 Å and 8 Ca (2 at 2.98, 4 at 3.16 and 2 at 3.78 Å)"}, "lowest_mixture_of_other_formulas": [{"formula": "Ca5Zn3", "space_group": "I4/mcm", "share_of_atoms": 0.421, "formation_energy_eV_per_atom": -0.191, "structure_is_from": "the Materials Project"}, {"formula": "Ca5AgZn2", "space_group": "I4/mcm", "share_of_atoms": 0.421, "formation_energy_eV_per_atom": -0.216, "structure_is_from": "Alexandria"}, {"formula": "Ca2Zn", "space_group": "I4/mmm", "share_of_atoms": 0.158, "formation_energy_eV_per_atom": -0.171, "structure_is_by_analogy": true}], "energy_above_that_mixture_meV_per_atom": 51}, "structure": {"cell": {"a": 10.481}, "sites": [["Ca", "24g", 0, 0.1843, 0.2937], ["Ag", "2a", 0, 0, 0], ["Zn", "12e", 0.1195, 0, 0.5]], "relaxed_in": "r²SCAN", "before_relaxation": {"source": "a calculated one from the Alexandria database", "space_group": "Im-3", "cell": {"a": 10.501}, "sites": [["Ca", "24g", 0, 0.1851, 0.2912], ["Ag", "2a", 0, 0, 0], ["Zn", "12e", 0.1221, 0, 0.5]]}}, "notes_on_the_results": {"notes": ["DFT often gives a metal weak moments that the real one lacks, so this one's may not be real."]}, "run_times": {"relaxation_and_ground_state": ["The learned potential PET-MAD, first guess at the structure, which DFT may not use (19 atoms): 11 s on 4 vCPUs (Intel Xeon).", "r²SCAN single point, 5 runs (19 atoms): from 11 s (4×4×4 k-mesh, light settings) to 1.9 min (4×4×4 k-mesh, spin-polarised, light settings) on 4 vCPUs (Intel Xeon), summing to 4.3 min.", "r²SCAN single point, 2 runs (19 atoms, 6×6×6 k-mesh): 5 s and 62 s (spin-polarised) on 16 vCPUs (AMD EPYC).", "r²SCAN relaxation, 2 runs (19 atoms, 4×4×4 k-mesh): 7 s (4 steps) and 23 s (spin-polarised, 5 steps) on 16 vCPUs (AMD EPYC).", "r²SCAN single point with band energies (19 atoms, 6×6×6 k-mesh, bands at 35 k-points, spin-polarised): 52 s on 16 vCPUs (AMD EPYC).", "Together these used 58 vCPU-minutes."]}}